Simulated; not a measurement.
{"formula": "Rb2CuBrF6", "space_group": "I4/mmm", "property": "refractive index and optical absorption", "method": {"name": "r²SCAN by independent particles, moved to HSE06's gap, without excitons, local fields, phonons or spin–orbit coupling", "program": "dft", "known_error": "In our tests on 54 crystals with direct gaps over 1.2 eV, it missed the refractive index measured below the gap by 3% on average, while Abbe numbers were about a quarter too high, and absorption near the edge was often only half the measured."}, "notes": ["Local fields, which are strong in a molecule or a molecular ion, would lower the index most along its bonds, and can halve the birefringence.", "The onsets share the error of HSE06's gap. In our tests on 80 compounds of Cu or Ag, HSE06 missed the measured gap by 0.35 eV on average, and was usually too narrow.", "Coordinates of k are in the reciprocal axes of the conventional cell.", "The remaining notes are on the crystal's structure and ground state.", "r²SCAN puts Cu's and Ag's filled d levels too high, so such a compound's gap is typically 1 to 2 eV too narrow, and can close."], "caution": "Some of these results are doubtful; see the notes after them.", "values": {"refractive_index_at_long_wavelengths": 2.08, "electronic_permittivity": 4.37, "refractive_index_at_589_nm": 3.7, "refractive_index_at_589_nm_by_polarisation": {"across c": 4.65, "along c": 1.8}, "birefringence_at_long_wavelengths": 0.496, "birefringence_at_589_nm": 2.843, "abbe_number": null, "onset_of_direct_absorption_at_1_per_μm_eV": 1.93, "onset_above_band_gap_eV": 0.02, "onset_of_direct_absorption_at_10_per_μm_eV": 1.96, "direct_absorption_at_589_nm_per_μm": 40, "efficiency_of_an_ideal_solar_cell_0.5_μm_thick_by_direct_absorption_percent": 21.5}, "structure": {"cell": {"a": 6.524, "c": 8.53}, "sites": [["Rb", "4d", 0, 0.5, 0.25], ["Cu", "2a", 0, 0, 0], ["Br", "2b", 0, 0, 0.5], ["F", "4e", 0, 0, 0.2699], ["F", "8h", 0.1928, 0.1928, 0]], "relaxed_in": "r²SCAN", "starting_structure": "a calculated one from the Alexandria database"}, "ground_state": {"method": "r²SCAN", "program": "dft", "energy_above_hull_meV_per_atom": 63, "magnetic_order": "none"}, "notes_on_the_results": {"notes": ["Every transition is moved up by 0.86 eV, which makes the least direct gap 1.93 eV, as in HSE06. That is also its band gap, to within 0.02 eV.", "The transition across r²SCAN's least direct gap, at the zone-boundary point k = (0.5, 0.5, 0), is weak: its Kane energy 2|p|²/m is 0.61 eV, as a mean over polarisations (0.91 across c and 0.00 along c). No transition at that point up to 3.0 eV higher has a mean Kane energy of 1 eV. But absorption is strong just above that gap, so the transition across the least direct gap doesn't describe the edge.", "Some polarisation reaches 1 per μm at 1.93 eV, but from 3.77 to 4.33 eV none does, and only at 4.59 eV do they all. By axis, it is first reached at 1.93 eV across c and 4.59 eV along c. In between, the strongest absorption falls back to 0.00 per μm, at 4.26 eV.", "Up to 9 eV, the mean ε₂, smoothed by 0.1 eV, has 6 peaks, of which the lowest in energy and the most prominent are 16 at 2.2 eV, 4.2 at 5.3 eV, 2.2 at 7.3 eV and 1.6 at 8.3 eV.", "Light of 589 nm lies above the direct gap, so the index there is the real part of a complex one, which we haven't tested and which can change fast with the wavelength. The mean index doesn't rise from 656 nm to 486, where it is 3.32 and 0.82, so it has no Abbe number.", "The mean indices, the absorption, its onsets and the efficiency are from n and k averaged over the three principal polarisations, whose permittivities are the eigenvalues of the complex tensor. The electronic permittivity is the mean of those eigenvalues in the static limit, and so needn't be the mean index squared. At 589 nm the three polarisations have indices of 1.80, 4.65 and 4.65, and coefficients 4πk/λ of 0.06, 60 and 60 per μm. Where the polarisations differ much, a real film or powder can be far from their mean, depending on its grains' size and orientation.", "Sunlight (AM1.5G) offers 16.6 mA/cm² above the band gap of 1.92 eV, of which a film 500 nm thick on a mirror, with no reflection at its front, absorbs 14.5. With only the radiative loss of a perfect absorber with that gap, a film's efficiency would be 21.5%.", "At photon energies where a polarisation has a negative ε₁ and an ε₂ under 0.05, it reflects light and hardly absorbs it, so its k counts as zero in the absorption, the onsets and the efficiency. That holds for a uniform film, and for these smeared lines, which have no far tails. Lines with tails could absorb much of that light, and so could a film of very fine grains, unless all three ε₁ are negative. Counting that k would raise the efficiency from 21.5 to 22.9%.", "Spin–orbit coupling, which is left out, narrows the band gap by 0.10 eV, and may move the onsets by as much."]}, "run_times": {"this_property": ["HSE06 single point with band energies (10 atoms, 5×5×5 k-mesh, bands at 6 k-points): 24 s on 16 vCPUs (Intel Xeon).", "r²SCAN single point with independent-particle optics (10 atoms, 5×5×5 k-mesh, 80 bands, k·p interpolation between the k-points): 26 s on 4 vCPUs (Intel Xeon).", "r²SCAN single point with independent-particle optics (10 atoms, 5×5×5 k-mesh, 1 k-point for the optics, 15 empty bands): 10 s on 4 vCPUs (Intel Xeon).", "Together these used 8.8 vCPU-minutes."]}}